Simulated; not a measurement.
{"property": "binding energies and charge levels of a defect pair", "host": "wurtzite ZnO", "formula": "ZnO", "space_group": "P6_3mc", "defect": "an interstitial H next to an interstitial H", "symbol": "H_i–H_i", "method": "The defects' values and the gaps are calculated by DFT, and not measured. The main ones are the hybrid HSE06's, with PBE0's and r²SCAN's beside them where those were obtained. The program is the DFT code, a plane-wave PAW code, at 420 eV, with one mean-value k-point in each supercell. In every functional the cell is held at r²SCAN's lattice, and the host's sites and the distances between them are r²SCAN's. At each charge r²SCAN relaxed many starts in the small cell (sites, bonds made or broken, spins and random moves), and the best of those in the main cell. HSE06 then relaxed the best few at the charges that might be stable, with further starts where a carrier might settle on one atom. PBE0, whose gap is wider, relaxed HSE06's lowest states again. Charged cells have Kumagai and Oba's correction (Phys. Rev. B 89, 195205), by our own code, with the static permittivity. Band edges are the perfect crystal's in the same functional, a hybrid's from a coarse mesh plus r²SCAN's change to a fine one, and they aren't shifted to the measured gap. As a check of the size, r²SCAN's lowest structures were relaxed again in the large cell. There is no spin–orbit coupling, dispersion term or vibrational energy. Each run's spin is collinear and fixed. Open shells with no net spin were tried only on dangling bonds in a covalent crystal, or where some moments had turned over by themselves. Holes on separate anions were mostly tried only with parallel spins, so their net spin is undecided.", "known_error": "Against 60 measured levels of pairs, most of them in Si and none a deep one in an oxide, this method's HSE06 missed by 0.09 eV on average and by at most 0.42, so close levels or spins may be in the wrong order, and 14 of the 60 came out metastable or at or beyond a band's edge. Against 18 measured binding energies HSE06 missed by 0.21 eV on average and by at most 0.74, nearly always binding too strongly. Other functionals' values weren't checked against measurements. Levels in wide-gap oxides and nitrides are probably less sure, since they move with the share of exact exchange. The large cell moved about 95% of r²SCAN's levels and bindings by 0.09 eV or less, though it tends to move a layered host's further. Searching 61 defects again, with three times the random moves, found a lower state in HSE06 for 5 of them, by 0.2 to 0.5 eV, and at 7 of 183 stable charges.", "definitions": "The two parts are nearest neighbours of their kinds of site, and an interstitial lies beside its partner or on an atom beside it. A binding energy is the separate parts' energy less the pair's, so it's positive where they attract. At a fixed charge the parts share it in the cheapest way that their counted states allow, which may leave a hole (h⁺) or an electron (e⁻) to the crystal. At a given Fermi level each has its own stable charge, and electrons come and go at that level. A neutral defect is the lowest of its neutral state and its charged ones with their carriers given to the crystal, at the band's edge or self-trapped. Each charge has the lowest sites, shape and spin that were found for it, so a level may join states on unlike sites. Levels are thermodynamic. Stable charges, structures and unlabelled values are HSE06's. A level at or just beyond an edge is of a localised state, and may lie inside the real gap, above all where HSE06's is too narrow. Another functional's values are for the same charges, from its own valence band, and may lie outside its own gap. They're left out where no such state was obtained in it, or its lowest isn't counted. A state isn't counted if a carrier has over 30% of its weight spread on the far half of the atoms, so shallow, hydrogen-like levels are missing, and such a donor or acceptor shows as charged across the gap. Nor is one in which the host breaks down at an extreme charge, by joining its anions with more holes than the parts bring or by further atoms leaving their sites, though most that have a milder charge's shape do count, as do most pairs with v_O at +2. Such states weren't searched in full. A state's energy is its cell's less the perfect cell's, with its electrons exchanged at the valence band's top and no reservoir for its atoms. Its nearest atoms are in Å from its middle. An atom's moment is the spin in its share of the cell, which can be a neighbour's dangling bond's. A small v is a vacancy.", "notes_with_values_in_HSE06_unless_they_name_another_method": [], "band_gap_eV": {"HSE06": 2.53, "PBE0": 3.21, "r2SCAN": 1.24}, "binding_energies": {"at_fixed_charge": [{"reaction": "H_i(+1) + H_i(+1) → H_i–H_i(+2)", "binding_eV": {"HSE06": -0.29, "PBE0": -0.29, "r2SCAN": -0.28, "r2SCAN_in_the_large_cell": -0.27}}, {"reaction": "H_i(+1) + H_i(+1) + 2 e⁻ → H_i–H_i(0)", "binding_eV": {"HSE06": 0.05}}], "by_fermi_level_in_HSE06": [{"fermi_level": "the valence band's top", "reaction": "H_i(+1) + H_i(+1) → H_i–H_i(+2)", "binding_eV": {"HSE06": -0.29}}, {"fermi_level": "mid-gap", "reaction": "H_i(+1) + H_i(+1) → H_i–H_i(+2)", "binding_eV": {"HSE06": -0.29}}, {"fermi_level": "the conduction band's bottom", "reaction": "H_i(+1) + H_i(+1) + 2 e⁻ → H_i–H_i(0)", "binding_eV": {"HSE06": 0.05}}], "between_neutral_defects_in_HSE06": {"binding_eV": {"HSE06": 0.05}, "with_their_carriers_in_the_crystal": ["H_i(+1)"]}}, "stable_charges_in_HSE06": [2, 0], "charge_transition_levels": [{"transition": "(+2/0)", "above_valence_band_eV": {"HSE06": 2.36, "PBE0": 2.73, "r2SCAN": 1.35, "r2SCAN_in_the_large_cell": 1.34}, "below_conduction_band_in_HSE06_eV": 0.17}], "parts_alone": {"H_i": {"stable_charges_in_HSE06": [1], "charge_transition_levels": []}}, "states": [{"method": "HSE06", "charge": 2, "stable_for_fermi_levels_eV": [0.0, 2.36], "net_spin_μB": 0, "structure": "One H lies between the sites, with 1 O at 0.96 Å. One H lies between the sites, with 1 O at 0.96 Å. One Zn lies between the sites, with 4 O at 1.92 to 2.13 Å, 2 H at 2.22 to 2.49 Å and 2 Zn at 2.70 Å. A 4-fold site of Zn is empty, 1.21 Å from the H, 2.91 Å from the H and 1.01 Å from the Zn. Of the host's other atoms, these have drawn together: Zn–O from 3.23 to 2.19 Å. Of the host's other atoms, these have drawn apart: Zn–O from 1.98 to 2.88 Å.", "energy_eV": {"HSE06": -34.751}, "of_which_Kumagai_Oba_correction_eV": 0.723, "nearest_atoms": ["H 0.00 0.79 1.50", "H 0.00 -1.93 -1.10", "Zn 0.00 0.53 -0.70", "O 0.00 0.64 2.45", "O 0.00 -1.41 -0.29", "O -1.61 1.52 -0.39", "O 1.61 1.52 -0.39", "O 0.00 0.68 -2.83", "Zn 0.00 -1.23 -3.16", "Zn 1.77 -2.27 0.40", "Zn -1.77 -2.27 0.40", "Zn 1.72 1.62 3.01", "Zn -1.72 1.62 3.01", "O 1.64 -2.19 -2.98", "O -1.64 -2.19 -2.98", "Zn 0.00 -1.33 2.97", "Zn -1.76 1.65 -2.41", "Zn 1.76 1.65 -2.41"], "next_state_found": {"method": "HSE06", "higher_by_eV": {"HSE06": 0.1}, "net_spin_μB": 0, "structure": "One H lies between the sites, with 1 O at 0.96 Å. One H lies between the sites, with 1 O at 0.96 Å. Those two atoms are 3.10 Å apart. Of the host's other atoms, these have drawn together: Zn–O from 3.23 to 2.24 Å and O–Zn from 3.23 to 2.25 Å. Of the host's other atoms, these have drawn apart: Zn–O from 1.98 to 3.06 Å and Zn–O from 1.98 to 3.07 Å."}}, {"method": "HSE06", "charge": 0, "stable_for_fermi_levels_eV": [2.36, 2.53], "net_spin_μB": 0, "structure": "One H lies between the sites, with 1 H at 0.74 Å, 3 Zn at 1.98 Å and 3 O at 2.16 to 2.17 Å. One H lies between the sites, with 1 H at 0.74 Å, 3 O at 2.09 to 2.10 Å and 6 Zn at 2.25 to 2.38 Å. Those two atoms are 0.74 Å apart.", "energy_eV": {"HSE06": -30.025}, "of_which_Kumagai_Oba_correction_eV": 0, "nearest_atoms": ["H 0.01 0.00 -0.37", "H -0.01 0.00 0.37", "Zn 1.68 -0.97 -0.80", "Zn 0.00 1.94 -0.80", "Zn -1.67 -0.97 -0.80", "O -1.66 -0.96 1.22", "O 1.66 -0.96 1.22", "O 0.00 1.92 1.22", "O 1.64 0.94 -1.43", "O -1.64 0.95 -1.43", "O 0.00 -1.89 -1.43", "Zn -1.63 0.94 1.82", "Zn 0.00 -1.88 1.82", "Zn 1.63 0.94 1.82"], "next_state_found": {"method": "HSE06", "higher_by_eV": {"HSE06": 0.3}, "net_spin_μB": 0, "structure": "One H lies between the sites, with 1 O at 0.98 Å. One H lies between the sites, with 1 H at 1.33 Å and 1 Zn at 1.65 Å. Those two atoms are 1.33 Å apart. Of the host's other atoms, these have drawn apart: O–Zn from 1.97 to 3.03 Å."}}], "search": {"charges_tried": [-2, -1, 0, 1, 2], "r2SCAN_relaxations_in_the_small_cell": 311, "r2SCAN_relaxations_in_the_main_cell": 33, "HSE06_relaxations": 8}, "host_crystal": {"lattice": "relaxed in r²SCAN", "primitive_cell_Å": ["3.2351 0.0000 0.0000", "-1.6176 2.8017 0.0000", "0.0000 0.0000 5.2112"], "atoms_Å": ["Zn 0.0000 1.8678 5.2096", "Zn 1.6176 0.9339 2.6040", "O 0.0000 1.8678 1.9767", "O 1.6176 0.9339 4.5823"], "static_permittivity_in_r2SCAN_xx_yy_zz": [8.8, 8.8, 9.7], "supercells": {"small": {"atoms": 72, "nearest_image_Å": 10}, "main": {"atoms": 140, "nearest_image_Å": 12.4, "matrix": [[2, 4, -1], [1, -3, -1], [-4, -3, -1]], "k_point": [0.23, -0.23, 0.25]}, "large": {"atoms": 280, "nearest_image_Å": 16}}}, "run_times": ["search of many r²SCAN relaxations, four at a time, in the small cell, 7 runs (73 to 74 atoms): 471 to 1,183 s each on 16 vCPUs (AMD EPYC).", "r²SCAN relaxation, in the main cell, 34 runs: 40 to 204 s each on 8 vCPUs (AMD EPYC, Intel Xeon).", "HSE06 band edges, in the primitive cell (4 atoms): 8 s on 32 vCPUs (AMD EPYC).", "r²SCAN band edges, in the primitive cell, 2 runs (4 atoms): 5 to 10 s each on 32 vCPUs (AMD EPYC).", "HSE06 relaxation, in the main cell, 9 runs: 5 to 6 s each on one H100.", "r²SCAN relaxation, in the large cell: 57 s on 32 vCPUs (AMD EPYC).", "r²SCAN relaxation, in the large cell, 2 runs: 5 to 6 s each on one H100.", "PBE0 relaxation, in the main cell, 3 runs: 5 s each on one H100.", "PBE0 band edges, in the primitive cell (4 atoms): 7 s on 32 vCPUs (AMD EPYC)."]}